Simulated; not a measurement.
{"formula": "YbSn", "space_group": "P4/mmm", "property": "phonon-limited electrical resistivity", "method": {"name": "An attempt at harmonic phonons and their coupling to the electrons by linear response in PBEsol, with spin–orbit coupling", "program": "dft", "known_error": "In our tests on 16 heavy metals it gave 0.6 to 1.3 times the measured resistivities, and typically 0.85 times, but no crystal in those tests has f electrons among its bands."}, "notes": ["The second relaxation has no spin–orbit coupling.", "It's in PBEsol since we don't run r²SCAN's linear response with spin–orbit coupling.", "The remaining notes are on the crystal's structure and ground state.", "A real form can lie above another if it is made at high pressure or temperature. DFT can also misrank two forms, as r²SCAN puts rutile above anatase, and hcp Co above bcc.", "r²SCAN binds trivalent Yb too weakly, by about 0.6 eV for each Yb atom beyond its usual error, and divalent YbCl₂ by 0.4, in our tests against measurement. It also puts Yb's filled 4f levels too high, which narrows the gap of a compound of divalent Yb or closes it."], "caution": "The crystal's structure or ground state is in some doubt; see the notes after the results.", "values": {"resistivity_300K_microohm_cm": null}, "structure": {"cell": {"a": 3.461, "c": 4.408}, "sites": [["Yb", "1a", 0, 0, 0], ["Sn", "1d", 0.5, 0.5, 0.5]], "relaxed_in": "r²SCAN", "starting_structure": "a measured one from the Crystallography Open Database"}, "ground_state": {"method": "r²SCAN", "program": "dft", "energy_above_hull_meV_per_atom": 13, "magnetic_order": "none"}, "notes_on_the_results": {"notes": ["No value is given. In PBEsol it has an imaginary harmonic phonon, of 2.8i meV at q = (0.5, 0, 0.5) in the reciprocal axes of the cell that is given. The crystal may distort, or be held by its atoms' own motion, or the functional may be wrong. A mode this small can also come from too few k-points. In that phonon, Sn has 55% of the atoms' mean square displacement and Yb 45%. That displacement is 55% in the plane of a and b and 45% along c. Of the mean square motion between Sn and its nearest neighbours (Yb and Sn), 36% is along the bonds and the rest across them. For the linear response, the crystal was first relaxed again in PBEsol, where its volume is 3.8% smaller. PBEsol treats the f electrons of Yb as ordinary band electrons, which is wrong where they are nearly localised.", "The remaining notes are on the crystal's structure and ground state.", "The crystal lies 13 meV per atom above another structure of this formula, one built by analogy with a form of CaSn, in space group Cmcm.", "Spin–orbit coupling takes the ground state's density of states at the Fermi level from 0.61 to 0.91 per eV per atom. So large a change may come from a sharp peak, and is then unreliable."]}, "run_times": {"this_property": ["PBEsol single point (2 atoms, 245 k-points): 4 s on 4 vCPUs (AMD EPYC).", "PBEsol relaxation, 2 runs (2 atoms): 15 s (1,600 k-points, 5 steps) and 15 s (4,000 k-points, 4 steps) on 4 vCPUs (AMD EPYC).", "PBEsol+SOC DFPT electron–phonon coupling with its ground state, Boltzmann resistivity and Eliashberg equations, stopped early after an imaginary phonon (2 atoms, 864 k-points, 32-point q-mesh): 2.5 min on 60 vCPUs (Intel Xeon).", "Together these used 2.6 vCPU-hours."]}}